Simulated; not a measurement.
{"formula": "HfRu4Zn2Ge", "space_group": "P4/mmm", "property": "Mössbauer parameters", "of": {"nucleus": "99Ru"}, "method": {"name": "r²SCAN", "program": "dft", "known_error": "In our tests its isomer shifts missed 11 measured ones by 0.06 mm/s on average, of a range of 1.9."}, "notes": ["The parameters are for atoms at rest. Velocities are for the γ ray of 89.4 keV. The coupling is eQVzz, for the excited level's tabulated quadrupole moment Q of +231 mb (Stone, IAEA, INDC(NDS)-0833, 2021).", "The hyperfine field rests on the calculated magnetic order, leaves out its orbital and dipolar parts, which can be as large, and isn't given as a value. In our tests on two oxides, with parallel spins, it was 0.9 and 2.9 times the measured one.", "The isomer shift is against Ru metal, from the density at the nucleus by a straight line that is fitted to the measured shifts of 11 sites. Four of those are complex ions, which we calculated in salts of our own choice. We haven't compared this nucleus's calculated couplings with measured ones.", "Spin–orbit coupling is left out, which can move the gradients at and beside Hf. In our tests it moved some heavy elements' by next to nothing, and Bi's in Bi₂Se₃ by over half.", "The gradients are those of the magnetic state, whose order, uneven filling of the orbitals or slight distortion can give a site a gradient or an asymmetry that the structure's symmetry forbids."], "caution": "The crystal's structure or ground state is in some doubt; see the notes after the results.", "structure": {"cell": {"a": 4.309, "c": 6.139}, "sites": [["Hf", "1a", 0, 0, 0], ["Ru", "4i", 0, 0.5, 0.2689], ["Zn", "1b", 0, 0, 0.5], ["Zn", "1c", 0.5, 0.5, 0], ["Ge", "1d", 0.5, 0.5, 0.5]], "relaxed_in": "r²SCAN", "starting_structure": "a calculated one from the Open Quantum Materials Database"}, "values": {"sites": {"Ru": {"isomer_shift_mm_per_s": -0.47, "quadrupole_coupling_mm_per_s": -0.16, "Vzz_1e21_V_per_m2": -2.09, "asymmetry": 0.42, "Vzz_axis": "at right angles to c", "contact_hyperfine_field_T": null}}}, "ground_state": {"method": "r²SCAN", "program": "dft", "energy_above_hull_meV_per_atom": 89, "magnetic_order": "ferromagnetic", "kind_of_order_is_decided_in_this_method": false}, "notes_on_the_results": {"notes": ["At Ru the calculation gives a contact hyperfine field of −6.7 T, counted as positive along the crystal's net spin moment.", "By Löwdin's projections, Ru's d orbitals hold 7.61 electrons, and dxy + dx²−y² − (dxz + dyz)/2 − dz² is −0.11, with z along the axis of Vzz. These counts move charge from anions to cations, so they compare only between sites with like neighbours, and to about 0.03 electron. A positive imbalance makes Vzz more positive, but uneven p orbitals, which aren't counted, often outweigh it.", "The remaining notes are on the crystal's structure and ground state.", "The magnetic order is undecided, since the lowest states are too close to rank with confidence. DFT often gives a metal weak moments that the real one lacks, so this one's may not be real."]}, "run_times": {"this_property": ["r²SCAN single point with electric field gradients, 2 runs (8 atoms, spin-polarised): 45 s (1,694 k-points) and 60 s (3,528 k-points) on 16 vCPUs (Intel Xeon).", "r²SCAN single point (8 atoms, 768 k-points, spin-polarised): 71 s on 4 vCPUs (AMD EPYC).", "Together these used 33 vCPU-minutes."]}}